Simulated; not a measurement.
{"formula": "NaTlAg2Cl6", "space_group": "R3", "property": "effective masses", "method": {"name": "r²SCAN+rVV10 without spin–orbit coupling or phonons, as the bare bands' conductivity masses, averaged over each edge's carriers at 300 K", "program": "The DFT code and BoltzTraP2 26.3.1"}, "notes": ["A carrier's mass is the harmonic mean over directions.", "The distance to the next band is the least at one k-point, among the states within 0.1 eV of the edge.", "Spin–orbit coupling on its heavy atoms can change the masses markedly.", "Spin–orbit coupling splits a degenerate valence top, and can make the holes' density-of-states mass lighter.", "The remaining notes are on the crystal's structure and ground state.", "r²SCAN+rVV10 puts Cu's and Ag's filled d levels too high, so such a compound's gap is typically 1 to 2 eV too narrow, and can close."], "caution": "Some of these results are doubtful; see the notes after them.", "values": {"electron_mass_mₑ": 0.64, "electron_masses_by_direction_mₑ": {"in the ab plane": 0.62, "along c": 0.69}, "electron_density_of_states_mass_mₑ": 0.6, "effective_density_of_conduction_states_at_300_K_per_cm3": 1.2e+19, "conduction_bottom_at": "Γ", "distance_to_the_next_conduction_band_eV": 2.75, "hole_mass_mₑ": 2.8, "hole_masses_by_direction_mₑ": {"in the ab plane": 3.1, "along c": 2.4}, "hole_density_of_states_mass_mₑ": 7.5, "effective_density_of_valence_states_at_300_K_per_cm3": 5.2e+20, "valence_top_at": "Γ", "distance_to_the_next_valence_band_eV": 0.0}, "structure": {"cell": {"a": 6.808, "c": 18.17}, "sites": [["Na", "3a", 0, 0, 0], ["Tl", "3a", 0, 0, 0.4929], ["Ag", "3a", 0, 0, 0.2913], ["Ag", "3a", 0, 0, 0.7999], ["Cl", "9b", 0.0019, 0.6987, 0.403], ["Cl", "9b", 0.0243, 0.3362, 0.5681]], "relaxed_in": "r²SCAN+rVV10", "starting_structure": "a calculated one from the Alexandria database"}, "ground_state": {"method": "r²SCAN+rVV10", "program": "dft", "energy_above_hull_meV_per_atom": 8, "magnetic_order": "none"}, "notes_on_the_results": {"notes": ["Two bands meet at the valence top, to within 5 meV.", "The gap of these bands, 1.10 eV, is well under HSE06's with spin–orbit coupling, 2.04, so their edges may be other states than the real ones, or have other shapes."], "on_the_method": {"known_error": "These bands' gap is far from HSE06's, which our tests don't cover, and a light band's mass can then be off by a factor of two or more."}}, "run_times": {"this_property": ["r²SCAN+rVV10 single point with band energies (10 atoms, 50 k-points, bands at 40 k-points): 23 s on 4 vCPUs (Intel Xeon).", "r²SCAN+rVV10 single point with band energies, 4 runs (10 atoms, 50 k-points): from 11 s to 19 s (both of those: bands at 320 k-points) on 16 vCPUs, summing to 60 s.", "BoltzTraP2, band interpolation and Boltzmann transport (10 atoms, 4 bands, 565 irreducible k-points): 8 s on 4 vCPUs (AMD EPYC).", "Together these used 18 vCPU-minutes."]}}